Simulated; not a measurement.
{"formula": "IrIn4S2", "space_group": "C2/m", "property": "Bader charges", "method": {"name": "r²SCAN+rVV10, with Bader's analysis of the density", "program": "our DFT code", "known_error": "In our tests on over 100 crystals, our DFT code's and VASP's mean charges of an element differed by 0.01 e in the median, and by about 0.3 e at most, in perchlorates, where our DFT code's match a calculation with all the electrons."}, "notes": ["Sites are numbered by element in the order of the structure's list, and are given only where an element's atoms differ by 0.05 e or more.", "A Bader charge is not an oxidation state: in a salt it's usually smaller, and in an alloy it also counts how the atoms share the space.", "Our own script averages the atoms' charges, and gives any maximum of the density on a bond between two like atoms of a non-metal or metalloid to those atoms.", "Electrons between the atoms, as in an electride, count as an atom's unless the density has a maximum there.", "The values leave out spin–orbit coupling."], "values": {"mean_charges_e": {"Ir": -1.18, "In": 0.81, "S": -1.03}, "charges_of_unlike_sites_e": {"In1": 0.96, "In2": 0.66}, "mean_basin_volumes_Å3": {"Ir": 25.9, "In": 21.7, "S": 26.6}}, "structure": {"cell": {"a": 11.706, "b": 3.899, "c": 7.597, "beta": 106.92}, "sites": [["Ir", "2a", 0, 0, 0], ["In", "4i", 0.119, 0, 0.3467], ["In", "4i", 0.3706, 0, 0.0773], ["S", "4i", 0.3516, 0, 0.4174]], "relaxed_in": "r²SCAN+rVV10", "starting_structure": "a calculated one from the Alexandria database"}, "ground_state": {"method": "r²SCAN+rVV10", "program": "our DFT code", "energy_above_hull_meV_per_atom": 67, "magnetic_order": "none"}, "run_times": {"this_property": ["Our DFT code, r²SCAN+rVV10 single point with Bader charges (7 atoms, 648 k-points): 13 s on 16 vCPUs (AMD EPYC)."]}}